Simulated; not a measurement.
{"what": "The passage of one Ni atom through monolayer 1H-NbS₂ with one S vacancy in the upper face.", "series": ["Metals through monolayer 1H-NbS₂ with one S vacancy in the upper face (the metal changes)", "Ni through openings in monolayer 1H-NbS₂ (the opening changes)", "Ni through sheets with one chalcogen vacancy in the upper face (the sheet changes)"], "method": "Plane-wave PAW DFT in our DFT code, with a smooth cutoff about 480 eV, Gaussian smearing of 0.1 eV, a dipole correction and a search for lower electronic states at each minimum and top. Structures, and every value that names no other method, are from rev-vdW-DF2 on a shifted 2×2 k-mesh, at its own lattice constant. The values of r²SCAN+rVV10, RPBE are single points at those structures, and not their own minima or saddles. RPBE has no dispersion. In our tests r²SCAN+rVV10 made cells of this sheet magnetic with no guest, which is probably false and makes that method's values noisy. Each value under energies includes the change that rev-vdW-DF2 gave on a shifted 4×4 k-mesh. The periodic cell is neutral, with one guest, and the sheet free-standing, with no substrate, metal film or field. Energies are static, with no zero-point or thermal terms, and with collinear spin and no spin–orbit coupling.", "search": "The learned potential PET-MAD-S 1.6 proposed the structures: it dropped the atom on up to ten spots of each face (or of one, where they're alike) and put it at 16 random places in the sheet, all within 2.5 Å of the defect's middle, and relaxed 15 ways through, of which 2 had their minima relaxed in DFT. The minima and tops given here were then relaxed in rev-vdW-DF2, with every atom free and the cell fixed, the tops by a climbing elastic band. The atom was also dropped into the widest channel in rev-vdW-DF2 itself. The path is the lowest over all those hops, which may be joined through copies by symmetry. Hops that looked far lower than the highest weren't climbed. No search was made for a path on which one of the sheet's atoms goes on in the guest's place, so a lower route may exist. Bands were split at their relaxed dips, which then count as stops. The landings and the path were chosen on the coarser k-mesh. In choosing the deepest minimum, one more within 0.15 eV of the lowest was also compared on the finer one.", "lab_check": "The barriers are unchecked, as we found no measured one for a metal's passage through a known opening. Against related measurements, mostly on supported sheets or bulk crystals, r²SCAN+rVV10 missed two of our marks. Taking a top under the free atom's energy plus 0.3 eV as passable, it gave 4 of 5 reported outcomes (3 of them inferred with DFT's help), but not the only one that was blocked, Au at bilayer silica. For K on graphene it gave a binding 46% (0.46 eV) stronger, and a height just over 7% lower, than those on graphite, against marks of 25% and 7%. It met our marks on 6 bond lengths in graphene's holes (1.2% off on average; 4 are EXAFS fits of N-doped carbon powders) and on adatoms' sites and magnetism (5 of 6 right, but not Co's site).", "known_errors": "The search can miss a lower path or minimum. A second one, with other random starts and twice the effort, moved 5 of 58 random cases' barriers by over 0.1 eV: one down by 0.4 eV (53%), and four up by 8 to 14%. Another learned potential led DFT to a barrier over 0.1 eV lower in 2 of 27 (by 4 to 5%), and to such a deeper minimum in 1 of 28 (by 7% of its binding). Cells about twice as large moved 10 barriers by 0.05 eV on average (1.5% of their mean, but 45% of the smallest), and their binding energies by up to 7%, though the cases that depend most on the k-mesh weren't among them. In 4 cases VASP, on the same structures, differed by up to 0.02 eV in the barrier (at most 8%) and up to 0.13 eV in the binding energy (29% of that one).", "definitions": "A minimum counts if the guest has pulled none of the sheet's atoms from its place and lies within 3.3 Å of the defect's axis, or else only where no other was found. A landing is the lowest such one that an atom dropped from that side relaxed into, which can lie within the sheet, or at which the proposed paths stopped at over 2.1 Å from the middle on that side, if the way from there has the same top. A barrier is the path's top over that landing, so it leaves out the energy to get away again afterwards. The binding energy is the free atom's and the empty sheet's, less that of the deepest minimum that counts, which needn't lie on the path. A height is over the sheet's middle plane, as that lies about the atom. The solid metal is fcc Ni. Where the atom slides on from such a landing, over humps of under 0.1 eV, to a minimum that still lies over 0.2 Å on its side, that is the landing instead.", "empty_sheet": {"cell": "Nb16S31", "unstrained_lattice_constant_A": 3.332, "faces_are_alike": false, "widest_straight_channel_radius_to_the_nuclei_A": 1.91, "cell_moment_muB": {"rev-vdW-DF2": 0.0, "r²SCAN+rVV10": 0.02, "RPBE": 0.0}, "work_function_of_the_upper_face_eV": 6.08, "about": "This is the lowest form that was found from starts near the plain cut. One whose atoms have hopped to other sites could be lower.", "largest_move_as_the_opening_relaxed_A": 0.56}, "free_atom_moment_muB": {"rev-vdW-DF2": 2.0, "r²SCAN+rVV10": 2.0, "RPBE": 2.0}, "outcome": "From above the atom can stop at a height of 1.6 Å, but a way that never rises more than 0.1 eV above that leads on to a minimum that is 0.39 eV lower, in rev-vdW-DF2 on the coarser k-mesh. So that minimum is taken as the landing.", "energies": {"barrier_from_above_eV": {"rev-vdW-DF2": 1.86, "r²SCAN+rVV10": 1.97, "RPBE": 1.71}, "barrier_from_below_eV": {"rev-vdW-DF2": 2.02, "r²SCAN+rVV10": 2.16, "RPBE": 1.93}, "binding_energy_eV": {"rev-vdW-DF2": 4.61, "r²SCAN+rVV10": 4.48, "RPBE": 3.81}, "top_over_the_free_atom_eV": {"rev-vdW-DF2": -2.59, "r²SCAN+rVV10": -2.32, "RPBE": -1.87}, "deepest_minimum_over_the_solid_metal_eV": {"rev-vdW-DF2": 0.26}, "top_over_the_solid_metal_eV": {"rev-vdW-DF2": 2.28}, "deepest_minimum_over_an_adatom_on_the_perfect_sheet_eV": {"rev-vdW-DF2": -0.04, "r²SCAN+rVV10": -0.32, "RPBE": -0.09}, "top_over_an_adatom_on_the_perfect_sheet_eV": {"rev-vdW-DF2": 1.99, "r²SCAN+rVV10": 1.85, "RPBE": 1.85}}, "agreement": {"barrier_from_above": "The 3 functionals span 0.26 eV (14% of rev-vdW-DF2's value), and agree on the sign.", "binding_energy": "The 3 functionals span 0.80 eV (17% of rev-vdW-DF2's value), and agree on the sign.", "top_over_the_free_atom": "The 3 functionals span 0.72 eV (28% of rev-vdW-DF2's value), and agree on the sign."}, "rates": {"about": "log₁₀ of the passages a second of an atom at the upper landing, by Arrhenius's law with an assumed, and not calculated, attempt frequency of 10¹³ per second. It leaves out getting away on the far side, and the atom's leaving by easier ways.", "at_100_C": {"rev-vdW-DF2": -12.1, "r²SCAN+rVV10": -13.6, "RPBE": -10.1, "spread_in_decades": 3.5}, "at_400_C": {"rev-vdW-DF2": -0.9, "r²SCAN+rVV10": -1.7, "RPBE": 0.2, "spread_in_decades": 1.9}}, "landing_from_above": {"height_A": 1.13, "nearest_neighbours_A": {"S": [2.2, 2.23, 2.23], "Nb": [2.55, 2.55, 2.81]}, "guest_hirshfeld_moment_muB": 0.0, "guest_bader_charge_e": 0.16, "largest_move_of_a_sheet_atom_A": 0.44, "cell_moment_muB": {"rev-vdW-DF2": 0.0, "r²SCAN+rVV10": 0.12, "RPBE": 0.0}, "work_function_of_the_upper_face_eV": 5.95}, "landing_from_below": {"height_A": -1.82, "nearest_neighbours_A": {"S": [2.1, 2.16, 2.16], "Nb": [2.65, 2.66, 2.78]}, "guest_hirshfeld_moment_muB": 0.0, "guest_bader_charge_e": 0.23, "largest_move_of_a_sheet_atom_A": 0.19, "cell_moment_muB": {"rev-vdW-DF2": 0.0, "r²SCAN+rVV10": 1.11, "RPBE": 0.0}, "work_function_of_the_upper_face_eV": 6.04}, "top_of_the_path": {"height_A": -0.32, "nearest_neighbours_A": {"S": [2.06, 2.21, 2.27], "Nb": [2.51, 2.55, 2.71]}, "guest_hirshfeld_moment_muB": 0.0, "guest_bader_charge_e": 0.12, "sheet_bonds_opened": ["Nb–S from 2.38 to 3.37 Å", "Nb–S from 2.43 to 3.39 Å", "Nb–S from 2.49 to 4.39 Å"], "sheet_bonds_made": ["Nb–S from 3.93 to 2.43 Å"], "largest_move_of_a_sheet_atom_A": 1.64, "cell_moment_muB": {"rev-vdW-DF2": 0.0, "r²SCAN+rVV10": 0.19, "RPBE": 0.0}, "work_function_of_the_upper_face_eV": 5.87, "energy_of_bending_the_sheet_alone_eV": 2.63}, "path": {"about": "From above to below, in rev-vdW-DF2, without the finer mesh. Energies count from the landing from above, and the images' include the smearing's entropy.", "steps": [{"minimum_eV": 0.0, "height_A": 1.13, "nearest_neighbours_A": {"S": [2.2, 2.23, 2.23], "Nb": [2.55, 2.55, 2.81]}}, {"hop": "climbed", "top_eV": 1.03, "images_height_A": [1.13, 1.08, 1.06, 1.05, 0.97, 0.59, 0.43], "images_eV": [0.0, 0.28, 0.5, 1.02, 0.95, 0.84, 0.68], "images_cell_moment_muB": [0, 0, 0, 0, 0, 0, 0]}, {"minimum_eV": 0.66, "height_A": 0.43, "nearest_neighbours_A": {"S": [2.17, 2.19, 2.21, 2.23], "Nb": [2.6, 2.82, 2.83]}}, {"hop": "climbed", "top_eV": 1.86, "images_height_A": [0.43, 0.27, -0.32, -0.93, -1.56], "images_eV": [0.68, 1.0, 1.86, 1.59, 0.92], "images_cell_moment_muB": [0, 0, 0, 0, 0]}, {"minimum_eV": 0.89, "height_A": -1.57, "nearest_neighbours_A": {"S": [2.11, 2.15, 2.19], "Nb": [2.66, 2.66, 2.67]}}, {"hop": "climbed", "top_eV": 0.98, "images_height_A": [-1.57, -1.63, -1.7, -1.78, -1.82], "images_eV": [0.9, 0.98, 0.6, -0.01, -0.17], "images_cell_moment_muB": [0, 0, 0, 0, 0]}, {"minimum_eV": -0.21, "height_A": -1.82, "nearest_neighbours_A": {"S": [2.1, 2.16, 2.16], "Nb": [2.65, 2.66, 2.78]}}], "crosses_this_far_from_the_axis_A": 1.9, "higher_paths_tops_eV": [1.89]}, "structures": {"about": "Cartesian positions in Å, from rev-vdW-DF2, of the guest and of 24 of the sheet's atoms about its way.", "cell": [[13.329, 0.0, 0.0], [-6.664, 11.543, 0.0], [0.0, 0.0, 17.0]], "empty": ["Nb -1.89 1.09 -0.05", "S 0.00 0.00 -1.00", "Nb -3.37 3.80 0.00", "S -1.65 2.89 1.57", "S -1.70 2.93 -1.62", "Nb 0.01 -2.19 -0.06", "S 1.67 -2.87 1.56", "S 1.69 -2.93 -1.63", "Nb 1.90 1.09 -0.06", "S 3.32 -0.01 1.56", "S 3.38 0.00 -1.63", "Nb 0.00 3.83 -0.02", "S 1.65 2.88 1.57", "S 1.69 2.93 -1.63", "Nb 3.33 -1.92 -0.03", "S -4.97 -2.87 1.56", "S -4.99 -2.88 -1.57", "Nb -4.98 1.02 0.00", "S -3.33 -0.01 1.57", "S -3.38 0.00 -1.62", "Nb -1.61 -4.82 0.00", "Nb -3.31 -1.92 -0.02", "S -1.67 -2.87 1.57", "S -1.69 -2.93 -1.63"], "landing_from_above": ["Ni -1.18 -0.68 1.15", "Nb -2.05 1.18 -0.35", "S 0.02 0.01 -0.56", "Nb -3.38 3.85 -0.08", "S -1.69 2.85 1.45", "S -1.61 3.05 -1.75", "Nb 0.00 -2.37 -0.35", "S 1.63 -2.90 1.45", "S 1.83 -2.93 -1.75", "Nb 1.93 1.12 0.27", "S 3.39 -0.08 1.72", "S 3.31 0.04 -1.47", "Nb 0.00 3.89 0.01", "S 1.63 2.98 1.72", "S 1.69 2.85 -1.47", "Nb 3.36 -1.93 0.00", "S -4.95 -2.86 1.58", "S -5.02 -2.90 -1.58", "Nb -5.01 1.01 -0.03", "S -3.26 0.03 1.54", "S -3.49 -0.07 -1.74", "Nb -1.63 -4.85 -0.03", "Nb -3.38 -1.95 -0.04", "S -1.60 -2.84 1.54", "S -1.80 -2.99 -1.74"], "landing_from_below": ["Ni -1.52 -0.88 -1.84", "Nb -1.96 1.10 -0.13", "S 0.08 0.05 -0.85", "Nb -3.36 3.82 0.02", "S -1.63 2.85 1.55", "S -1.69 2.97 -1.64", "Nb -0.02 -2.25 -0.13", "S 1.66 -2.84 1.55", "S 1.73 -2.95 -1.64", "Nb 1.94 1.12 0.07", "S 3.37 -0.03 1.63", "S 3.38 0.02 -1.56", "Nb 0.00 3.84 -0.01", "S 1.66 2.93 1.63", "S 1.71 2.92 -1.56", "Nb 3.32 -1.92 -0.01", "S -4.97 -2.87 1.55", "S -5.03 -2.90 -1.63", "Nb -5.01 1.01 -0.01", "S -3.33 -0.03 1.49", "S -3.47 0.04 -1.78", "Nb -1.63 -4.85 -0.01", "Nb -3.40 -1.96 -0.10", "S -1.69 -2.87 1.49", "S -1.70 -3.03 -1.78"], "top_of_the_path": ["Ni -1.81 -0.22 -0.48", "Nb -2.49 2.07 -1.22", "S 0.15 -0.03 -1.11", "Nb -3.67 4.01 0.77", "S -1.62 2.80 0.89", "S -1.09 3.07 -2.66", "Nb 0.01 -2.16 0.07", "S 1.66 -2.82 1.70", "S 1.68 -3.00 -1.48", "Nb 1.98 1.07 -0.18", "S 3.28 0.02 1.57", "S 3.52 -0.06 -1.63", "Nb 0.12 3.87 -0.48", "S 1.57 2.87 1.35", "S 1.93 2.90 -1.81", "Nb 3.33 -1.93 0.05", "S -5.07 -3.00 1.62", "S -5.06 -2.94 -1.56", "Nb -5.12 0.82 0.17", "S -3.12 -0.04 1.36", "S -3.60 -0.05 -1.75", "Nb -1.66 -4.86 0.09", "Nb -3.48 -2.07 0.05", "S -1.70 -2.93 1.65", "S -1.70 -2.90 -1.51"]}, "run_times": ["relaxation with rev-vdW-DF2 in our DFT code (3 atoms): 11 s on 8 vCPUs (AMD EPYC).", "starting structures, relaxed by the learned potential PET-MAD-S 1.6 (47 atoms): 49 s on 4 vCPUs (AMD EPYC).", "rev-vdW-DF2 relaxations in our DFT code, with searches for lower electronic states, 28 runs (47 to 48 atoms): 53 to 398 s each on 16 vCPUs (AMD EPYC).", "a search for resting places and paths, by the learned potential PET-MAD-S 1.6 (48 atoms): 530 s on 8 vCPUs (AMD EPYC).", "rev-vdW-DF2 climbing elastic band in our DFT code, with a search for lower electronic states at its top, 6 runs (48 atoms): 81 to 1,140 s each on 16 vCPUs (AMD EPYC, Intel Xeon).", "single points in our DFT code, with searches for lower electronic states, by rev-vdW-DF2, r²SCAN+rVV10, RPBE, 6 runs (1 to 48 atoms): 522 to 2,234 s each on 16 vCPUs (AMD EPYC, AMD EPYC 9755, Intel Xeon).", "single points in our DFT code, with searches for lower electronic states, by rev-vdW-DF2 (47 atoms): 106 s on 16 vCPUs (AMD EPYC).", "rev-vdW-DF2 relaxation of the solid metal in our DFT code (1 atoms): 10 s on 8 vCPUs (AMD EPYC)."]}